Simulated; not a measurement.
{"formula": "CaPtV2O8", "space_group": "P-3m1", "property": "Bader charges", "method": {"name": "r²SCAN, with Bader's analysis of the density", "program": "our DFT code", "known_error": "In our tests on over 100 crystals, our DFT code's and VASP's mean charges of an element differed by 0.01 e in the median, and by about 0.3 e at most, in perchlorates, where our DFT code's match a calculation with all the electrons."}, "notes": ["Sites are numbered by element in the order of the structure's list, and are given only where an element's atoms differ by 0.05 e or more.", "A Bader charge is not an oxidation state: in a salt it's usually smaller, and in an alloy it also counts how the atoms share the space.", "Our own script averages the atoms' charges, and gives any maximum of the density on a bond between two like atoms of a non-metal or metalloid to those atoms.", "The values leave out spin–orbit coupling.", "The remaining notes are on the crystal's structure and ground state.", "In our tests on thirteen oxides of pentavalent V, the gap in r²SCAN was from 13% narrower than the measured one to 30% wider, and more often wider."], "values": {"mean_charges_e": {"Ca": 1.68, "Pt": 1.86, "V": 2.26, "O": -1.01}, "charges_of_unlike_sites_e": {"O1": -0.91, "O2": -1.04}, "mean_basin_volumes_Å3": {"Ca": 12.6, "Pt": 12.5, "V": 7.7, "O": 15.6}}, "structure": {"cell": {"a": 5.512, "c": 6.39}, "sites": [["Ca", "1a", 0, 0, 0], ["Pt", "1b", 0, 0, 0.5], ["V", "2d", "1/3", "2/3", 0.2293], ["O", "2d", "1/3", "2/3", 0.9758], ["O", "6i", 0.1576, 0.8424, 0.3009]], "relaxed_in": "r²SCAN", "starting_structure": "a calculated one from the Alexandria database"}, "ground_state": {"method": "r²SCAN", "program": "our DFT code", "energy_above_hull_meV_per_atom": 82, "magnetic_order": "none"}, "run_times": {"this_property": ["Our DFT code, r²SCAN single point with Bader charges (12 atoms, 288 k-points): 16 s on 4 vCPUs (AMD EPYC)."]}}